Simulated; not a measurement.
{"formula": "LaNiAgSi2", "space_group": "P4/nmm", "property": "relaxed structure and formation energy", "method": {"name": "r²SCAN", "program": "dft", "known_error": "On alloys and other crystals with few anions or none in our tests, it missed measured formation enthalpies by 0.05 eV per atom and volumes by 1.5% on average. Its competing phases and elements may have used any of our builds. Put on one zero, their energies agreed within 0.13 meV per atom in nine of ten, but about one magnetic run in fifty ended in another state."}, "notes": ["The hull is built from a list of measured and predicted phases of these elements, in the same method. Most of those were relaxed by a learned potential and then loosely by DFT, which in a few left the potential's cell as it was.", "In our tests the cohesive energies of 22 transition metals missed by 0.4 eV per atom on average, and a compound carries its elements' errors in proportion.", "The states at the Fermi level are averaged over about 0.1 eV.", "A label such as Si1 counts that element's sites, in the structure's order.", "The formation energy is relative to double hcp La, ferromagnetic fcc Ni, fcc Ag and diamond Si.", "Our list of phases has no other structure of this formula, so none was compared."], "values": {"formation_energy_eV_per_atom": -0.648, "energy_above_hull_meV_per_atom": 17, "cohesive_energy_eV_per_atom": 4.81, "band_gap_eV": 0.0, "states_at_fermi_level_per_eV_per_atom": 0.32, "unenhanced_sommerfeld_coefficient_mJ_per_K2_per_mol_of_atoms": 0.75, "density_g_per_cm3": 6.76, "volume_Å3_per_atom": 17.77, "magnetic_order": "none", "dimensions_of_bonding": 3, "is_polar": false, "nearest_neighbours_Å": {"Ni–Si": 2.33, "Ag–Si": 2.64, "La–Si": 3.16}, "neighbours": {"La": "8 Si at 3.16 Å, 4 Ni at 3.23 Å and 4 Ag at 3.40 Å", "Ni": "5 Si (1 at 2.33 and 4 at 2.37 Å) and 4 La at 3.23 Å", "Ag": "4 Si at 2.64 Å, 4 Ag at 2.97 Å and 4 La at 3.40 Å", "Si1": "4 Ni at 2.37 Å, 4 Si at 2.97 Å and 4 La at 3.16 Å", "Si2": "1 Ni at 2.33 Å, 4 Ag at 2.64 Å and 4 La at 3.16 Å"}, "shortest_distances_of_other_pairs_Å": {"Ni–Ni": 3.69}, "lowest_mixture_of_other_formulas": [{"formula": "LaNiSi2", "space_group": "Cmcm", "share_of_atoms": 0.8, "formation_energy_eV_per_atom": -0.832, "structure_is_from": "the Materials Project"}, {"formula": "Ag", "share_of_atoms": 0.2}], "energy_above_that_mixture_meV_per_atom": 17}, "structure": {"origin_choice": 2, "cell": {"a": 4.202, "c": 10.065}, "sites": [["La", "2c", 0.25, 0.25, 0.266], ["Ni", "2c", 0.25, 0.25, 0.6084], ["Ag", "2a", 0.75, 0.25, 0], ["Si", "2b", 0.75, 0.25, 0.5], ["Si", "2c", 0.25, 0.25, 0.8403]], "relaxed_in": "r²SCAN", "before_relaxation": {"source": "a guess, made by putting other elements into a known structure and scaling its cell", "space_group": "P4/nmm", "origin_choice": 2, "cell": {"a": 4.226, "c": 9.88}, "sites": [["La", "2c", 0.25, 0.25, 0.2518], ["Ni", "2c", 0.25, 0.25, 0.6195], ["Ag", "2a", 0.75, 0.25, 0], ["Si", "2b", 0.75, 0.25, 0.5], ["Si", "2c", 0.25, 0.25, 0.8625]]}}, "notes_on_the_results": {"notes": ["DFT reaches this structure both by itself and after a learned potential has taken the relaxation's first steps. No distortion of lower symmetry was looked for, except any that an order of spins or orbitals brings, so the crystal may be unstable against one.", "No lower state came from starting with parallel or opposed spins."]}, "run_times": {"relaxation_and_ground_state": ["The learned potential PET-OMat, first guess at the structure, which DFT may not use (10 atoms): 11 s on 4 vCPUs (AMD EPYC).", "r²SCAN single point, 9 runs (10 atoms): from 7 s (196 k-points, light settings) to 23 s (196 k-points, spin-polarised, light settings) on 4 vCPUs, summing to 2.1 min.", "r²SCAN single point, 4 runs (20 atoms, spin-polarised, light settings): from 11 s (98 k-points) to 22 s (108 k-points) on 16 vCPUs (AMD EPYC), summing to 62 s.", "r²SCAN relaxation (10 atoms, 256 k-points, 5 steps): 10 s on 16 vCPUs (AMD EPYC).", "r²SCAN relaxation (10 atoms, 100 k-points, 5 steps): 15 s on 4 vCPUs (AMD EPYC).", "r²SCAN single point with band energies (10 atoms, 256 k-points, bands at 126 k-points): 7 s on 16 vCPUs (AMD EPYC).", "Together these used 31 vCPU-minutes."]}}